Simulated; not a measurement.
{"formula": "AgMg(SO4)2", "space_group": "C2/m", "property": "relaxed structure and formation energy", "method": {"name": "r²SCAN", "program": "dft", "known_error": "On oxides and halides in our tests, it missed measured formation enthalpies by 0.07 eV per atom and volumes by 1% on average. Its competing phases and elements may have used any of our builds. Put on one zero, their energies agreed within 0.13 meV per atom in nine of ten, but about one magnetic run in fifty ended in another state."}, "notes": ["A learned potential took the relaxation's first steps, and DFT finished it. No distortion of lower symmetry was looked for, except any that an order of spins or orbitals brings, so the crystal may be unstable against one.", "The hull is built from a list of measured and predicted phases of these elements, in the same method. Most of those were relaxed by a learned potential and then loosely by DFT, which in a few left the potential's cell as it was.", "In our tests the cohesive energies of 22 transition metals missed by 0.4 eV per atom on average, and a compound carries its elements' errors in proportion.", "A label such as O1 counts that element's sites, in the structure's order.", "Through its 6 O, Ag shares edges with 2 Mg, and corners with 6 S. Through its 6 O, Mg shares edges with 2 Ag, and corners with 6 S. Through its 4 O, S shares corners with 3 Ag and 3 Mg.", "Its gap is called direct or indirect in the zone of the magnetic cell, which is twice as large as the crystal's primitive cell and folds its bands.", "r²SCAN can choose the wrong magnetic order, or give one to a crystal that really has none."], "caution": "Some of these results are doubtful; see the notes after them.", "structure": {"cell": {"a": 8.131, "b": 5.292, "c": 6.859, "beta": 93.72}, "sites": [["Ag", "2a", 0, 0, 0], ["Mg", "2c", 0, 0, 0.5], ["S", "4i", 0.3451, 0, 0.2661], ["O", "4i", 0.2334, 0, 0.4231], ["O", "4i", 0.2567, 0, 0.0695], ["O", "8j", 0.0484, 0.2713, 0.72]], "relaxed_in": "r²SCAN", "before_relaxation": {"source": "a calculated one, made by putting other elements into a structure from the Materials Project or the Crystallography Open Database and relaxing it with the learned potential PET-OMat", "space_group": "C2/m", "cell": {"a": 8.261, "b": 5.381, "c": 6.988, "beta": 94.37}, "sites": [["Ag", "2a", 0, 0, 0], ["Mg", "2c", 0, 0, 0.5], ["S", "4i", 0.3421, 0, 0.2696], ["O", "4i", 0.2318, 0, 0.4235], ["O", "4i", 0.2538, 0, 0.0742], ["O", "8j", 0.0521, 0.2735, 0.7166]]}}, "values": {"formation_energy_eV_per_atom": -1.567, "energy_above_hull_meV_per_atom": 11, "cohesive_energy_eV_per_atom": 4.34, "band_gap_eV": 0.32, "gap_is_direct": false, "least_direct_gap_eV": 0.54, "density_g_per_cm3": 3.66, "volume_Å3_per_atom": 12.27, "magnetic_order": "antiferromagnetic", "kind_of_order_is_decided_in_this_method": true, "net_moment_μB_per_formula_unit": 0.0, "dimensions_of_bonding": 3, "is_polar": false, "nearest_neighbours_Å": {"S–O": 1.45, "Mg–O": 2.0, "Ag–O": 2.11}, "neighbours": {"Ag": "6 O (2 at 2.11 and 4 at 2.45 Å, the nearest two 180° apart) [AgO₆ octahedron, uneven bonds, angles 72 to 108°]", "Mg": "6 O (2 at 2.00 and 4 at 2.10 Å) [MgO₆ octahedron, angles 86 to 94°]", "S": "4 O (1 at 1.45 and 3 at 1.49 Å)", "O1": "1 S at 1.45 Å and 1 Mg at 2.00 Å", "O2": "1 S at 1.49 Å and 1 Ag at 2.11 Å (S–O–Ag 128°)", "O3": "1 S at 1.49 Å, 1 Mg at 2.10 Å and 1 Ag at 2.45 Å"}, "shortest_distances_of_other_pairs_Å": {"Ag–Mg": 3.43}, "lowest_mixture_of_other_formulas": [{"formula": "MgSO4", "space_group": "Cmcm", "share_of_atoms": 0.5, "formation_energy_eV_per_atom": -2.123, "structure_is_from": "the Materials Project"}, {"formula": "AgSO4", "space_group": "C2/c", "share_of_atoms": 0.5, "formation_energy_eV_per_atom": -1.013, "structure_is_from": "the Materials Project"}], "energy_above_that_mixture_meV_per_atom": 1}, "notes_on_the_results": {"notes": ["The formation energy is relative to fcc Ag, hcp Mg, orthorhombic S₈ and O₂ molecules.", "The crystal lies 11 meV per atom above another structure of this formula, one built by analogy with a form of CuMgS₂O₈, in space group P2_1/c. That structure has a formation energy of −1.579 eV per atom and 12.5 Å³ per atom, and is listed with 24 atoms in its primitive cell. On its own mesh of k-points, that structure's gap is 0.8 eV in r²SCAN (a full calculation may find another magnetic order, and a gap that differs by about 1 eV).", "Without a U, the gap in r²SCAN of a compound with moments on an open d shell can be several times too narrow."]}, "run_times": {"relaxation_and_ground_state": ["The learned potential PET-MAD, first guess at the structure, which DFT may not use (12 atoms): 16 s on 4 vCPUs (Intel Xeon).", "r²SCAN single point, 2 runs (12 atoms): 10 s (60 k-points, spin-polarised) and 11 s (192 k-points, light settings) on 4 vCPUs (AMD EPYC).", "r²SCAN single point, 11 runs (spin-polarised): from 7 s (24 atoms, 98 k-points, light settings) to 32 s (24 atoms, 294 k-points) on 16 vCPUs (AMD EPYC), summing to 2.2 min.", "r²SCAN relaxation (12 atoms, 288 k-points, spin-polarised, 7 steps): 22 s on 16 vCPUs (AMD EPYC).", "r²SCAN single point with band energies, 3 runs (24 atoms, 294 k-points, spin-polarised): from 34 s (bands at 15 k-points) to 73 s (bands at 248 k-points) on 16 vCPUs (AMD EPYC), summing to 2.5 min.", "Together these used 84 vCPU-minutes."]}}